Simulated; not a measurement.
{"formula": "Co3Sn2S2", "space_group": "R-3m", "property": "sound speeds, the Debye temperature, and rough estimates of the thermal conductivity", "method": {"name": "Christoffel's equation for sound, starting from the crystal as relaxed in rev-vdW-DF2", "program": "VASP 6.6.1", "run_in": "rev-vdW-DF2", "by_quantity": ["Debye temperature, longitudinal speed of sound, transverse speed of sound: rev-vdW-DF2, from the elastic constants"], "in_general": "The elastic constants, from strained cells in the ground state's own method, give the speeds and the Debye temperature. Cahill's model gives the conductivity of a glass, and Slack's formula a rough one for the crystal, with no scattering calculated and the anharmonicity guessed from Poisson's ratio. In our test on 51 measured crystals, with r²SCAN's elastic constants, Slack's was typically off by a factor of 2.6, either way. The ground state's own program gives the stresses. Our own scripts fit the elastic constants to them, and apply the published formulas.", "caveats": ["The ground state's runs didn't search the filling of the open d or f shell, so a state of lower energy, perhaps with a gap, may have been missed."]}, "values": {"longitudinal_sound_speed_of_a_polycrystal_in_km/s": 5.09, "shear_sound_speed_of_a_polycrystal_in_km/s": 2.86, "Debye_mean_of_the_sound_speeds_in_km/s": 3.18, "highest_sound_speed_in_any_direction_in_km/s": 5.41, "lowest_sound_speed_in_any_direction_in_km/s": 2.55, "acoustic_impedance_of_a_polycrystal_in_MRayl": 37.3, "Debye_temperature_from_the_elastic_constants_in_K": 380, "least_lattice_thermal_conductivity_at_300_K_by_Cahill's_model_in_W/(m_K)": 0.87, "lattice_thermal_conductivity_at_300_K_by_Slack's_formula_in_W/(m_K)": null}, "structure": {"cell": {"a": 5.353, "c": 13.091}, "sites": [["Co", "9d", 0.5, 0, 0.5], ["Sn", "3a", 0, 0, 0], ["Sn", "3b", 0, 0, 0.5], ["S", "6c", 0, 0, 0.2815]], "relaxed_in": "rev-vdW-DF2", "starting_structure": "a measured one from the Crystallography Open Database"}, "notes_on_the_results": {"notes": ["Sound, from the elastic constants by VASP's rev-vdW-DF2: in a polycrystal 5.09 km/s lengthwise and 2.86 in shear, from a bulk modulus of 110 GPa, a shear modulus of 60.2 GPa and a density of 7.33 g/cm³. Its acoustic impedance is 37.3 MRayl.", "The three waves' speeds in km/s are 4.96, 3.08 and 2.55 along a; 5.41, 2.99 and 2.99 along c. Over all directions they range from 2.55 to 5.41.", "Debye temperature: 380 K, from a mean speed of 3.18 km/s, which is over the single crystal's directions and weights the slowest waves most.", "Cahill's model gives 0.87 W/(m K) at 300 K for the conductivity that its lattice would have as a glass, which is roughly the least that it could have.", "In rev-vdW-DF2 it is a metal, whose electrons carry and scatter heat, so Slack's estimate is left out."]}, "run_times": {"this_calculation": ["The learned potential PET-OMat, finite-difference Hessian to precondition DFT's relaxation, 5 runs (7 atoms): 15 s each on 4 vCPUs (AMD EPYC), summing to 75 s.", "VASP, rev-vdW-DF2 relaxation in a fixed cell for the elastic constants, 5 runs (7 atoms, 13×13×13 k-mesh, spin-polarised): from 9.3 min (2 steps) to 2.2 h (3 steps) on 16 vCPUs, summing to 6.0 h.", "Together these used 96 vCPU-hours."]}}